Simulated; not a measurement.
{"formula": "CsLiFeCl4", "space_group": "P-1", "property": "band gap", "method": {"name": "HSE06, without phonons or spin–orbit coupling", "program": "dft", "known_error": "In our tests on 44 magnetic insulators of 3d metals, HSE06 missed the measured gap, mostly an edge of absorption, by 0.7 eV on average, and was usually too wide."}, "notes": ["Whether the gap is direct is judged in the zone of the magnetic cell, which is twice as large as the crystal's primitive cell and folds its bands.", "Excitations within a partly filled d shell can absorb light far below this gap.", "The remaining notes are on the crystal's structure and ground state.", "r²SCAN+U+rVV10 can choose the wrong magnetic order, or give one to a crystal that really has none.", "With a U, an order of the d orbitals can distort a crystal far more than it really does."], "caution": "The crystal's structure or ground state is in some doubt; see the notes after the results.", "values": {"band_gap_eV": 3.94, "gap_type": "direct", "least_direct_gap_eV": 3.94, "sizes_of_the_largest_moments_within_atomic_spheres_μB": {"Fe": 3.56}}, "structure": {"cell": {"a": 6.328, "b": 7.161, "c": 8.618, "alpha": 106.1, "beta": 109.72, "gamma": 91.5}, "sites": [["Cs", "2i", 0.1361, 0.1865, 0.4033], ["Li", "2i", 0.418, 0.1725, 0.059], ["Fe", "2i", 0.2969, 0.6074, 0.115], ["Cl", "2i", 0.0668, 0.2671, 0.0079], ["Cl", "2i", 0.2799, 0.6692, 0.3909], ["Cl", "2i", 0.3323, 0.5427, 0.8202], ["Cl", "2i", 0.4728, 0.0567, 0.7979]], "relaxed_in": "r²SCAN+U+rVV10 (U = 2.5 eV on Fe)", "starting_structure": "a calculated one from the Alexandria database"}, "ground_state": {"method": "r²SCAN+U+rVV10", "program": "dft", "energy_above_hull_meV_per_atom": 50, "band_gap_eV": 3.41, "magnetic_order": "antiferromagnetic", "kind_of_order_is_decided_in_this_method": false}, "notes_on_the_results": {"notes": ["The remaining notes are on the crystal's structure and ground state.", "The crystal's relaxation began in space group P2_1/m with 14 atoms in the primitive cell, and didn't keep that symmetry.", "The magnetic order is undecided, since the lowest states are too close to rank with confidence."]}, "run_times": {"this_property": ["HSE06 single point with band energies (28 atoms, 9 k-points, bands at 8 k-points, spin-polarised): 83 s on 16 vCPUs (Intel Xeon)."]}}